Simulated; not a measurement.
{"formula": "YPSe4", "space_group": "P-1", "property": "electronic permittivity and Born charges", "method": {"name": "HSE06 perturbation theory, with the ions held, on the structure from r²SCAN+rVV10", "program": "dft", "known_error": "In our tests of HSE06 on 19 crystals without moments, the electronic permittivity was typically 2% from the measured one, and at worst 35% too low."}, "notes": ["The indices and the reflectance, at normal incidence, hold well below the gap and above the vibrations, and the polarisability is by Clausius and Mossotti's relation. A single permittivity is a mean over directions, and the single index and the reflectance follow from the mean electronic permittivity. The principal indices are listed lowest first, and the birefringence is their spread.", "Tensors have x along a and y in the plane of a and b, and a Born tensor is that of the atom at its site's listed position, with a row for each direction of the field. An element's sites are numbered in the structure's order.", "The structure's stability wasn't tested in HSE06.", "The remaining notes are on the crystal's structure and ground state.", "The gap in r²SCAN+rVV10 is typically 20 to 30% too narrow, by our tests."], "caution": "Some of these results are doubtful; see the notes after them.", "values": {"electronic_permittivity": 5.78, "refractive_index": 2.4, "principal_refractive_indices": [2.211, 2.444, 2.544], "birefringence": 0.334, "reflectance_below_the_gap": 0.17, "electronic_polarisability_Å3_per_formula_unit": 23.7, "electronic_permittivity_tensor": [[6.43, -0.01, -0.26], [-0.01, 5.94, 0.18], [-0.26, 0.18, 4.96]], "born_charges_e": [{"site": "Y", "mean": 3.21, "tensor": [[4.26, 0.18, -0.18], [-0.09, 3.25, -0.01], [0.14, 0.28, 2.13]]}, {"site": "P", "mean": 2.08, "tensor": [[2.93, 0.05, -0.2], [0.27, 2.03, 0.29], [-0.47, 0.18, 1.27]]}, {"site": "Se1", "mean": -1.33, "tensor": [[-1.49, -0.07, 0.1], [0.15, -1.69, -0.12], [0.01, -0.09, -0.81]]}, {"site": "Se2", "mean": -1.41, "tensor": [[-1.7, -0.21, 0.25], [-0.39, -1.86, 0.33], [0.18, 0.07, -0.68]]}, {"site": "Se3", "mean": -1.33, "tensor": [[-1.93, 0.14, 0.05], [0.08, -1.23, -0.3], [0.07, -0.28, -0.84]]}, {"site": "Se4", "mean": -1.21, "tensor": [[-2.07, -0.08, -0.02], [-0.02, -0.5, -0.19], [0.07, -0.15, -1.07]]}]}, "structure": {"cell": {"a": 6.676, "b": 6.862, "c": 7.138, "alpha": 85.67, "beta": 87.79, "gamma": 83.23}, "sites": [["Y", "2i", 0.2076, 0.2061, 0.0648], ["P", "2i", 0.3048, 0.7625, 0.7968], ["Se", "2i", 0.0861, 0.0282, 0.7352], ["Se", "2i", 0.1123, 0.5257, 0.7595], ["Se", "2i", 0.3857, 0.7688, 0.0966], ["Se", "2i", 0.4287, 0.258, 0.386]], "relaxed_in": "r²SCAN+rVV10", "starting_structure": "a calculated one from the Open Quantum Materials Database"}, "ground_state": {"method": "r²SCAN+rVV10", "program": "dft", "energy_above_hull_meV_per_atom": 0, "magnetic_order": "none"}, "notes_on_the_results": {"notes": ["Light that passes straight through the layers has indices of 2.437 and 2.532, which differ by 0.095.", "Where the gap without exact exchange is narrow or closed, as it is here, HSE06's electronic permittivity can be far off."]}, "run_times": {"this_property": ["HSE06 single point (12 atoms, 16 k-points): 40 s on 16 vCPUs (Intel Xeon).", "HSE06 DFPT permittivity and Born charges with their ground state (12 atoms, 16 k-points, further k-points of its own for the field's response): 11 min on 16 vCPUs (Intel Xeon).", "Together these used 3.1 vCPU-hours."]}}